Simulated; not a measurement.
{"formula": "UAt4", "space_group": "C2/m", "property": "magnetic ground state among collinear orders", "method": {"name": "r²SCAN+rVV10", "program": "dft", "known_error": "On compounds of Ce, Yb and the actinides in our tests, it told rightly whether a magnet has a net moment or is an antiferromagnet in 29 of 41, and gave moments to 30 of 43 that have no magnetic order. Its competing phases and elements may have used any of our builds. Put on one zero, their energies agreed within 0.13 meV per atom in nine of ten, but about one magnetic run in fifty ended in another state."}, "notes": ["The moments are spins alone, and a site's is that within a sphere whose radius is about 0.4 of its atom's shortest bond.", "A label such as At1 counts that element's sites, in the structure's order.", "The values with spin–orbit coupling rest on a further run, with no atom moved and the spins started along c. All the others leave it out. A small change in an actinide's spin doesn't show that the coupling matters little.", "Nearly all the compounds of At from which the hull is built are copies of like elements' compounds, so a missing competing phase is likelier than usual.", "Spin–orbit coupling, left out unless a result names it, is strong in At. In our r²SCAN tests it raised four astatides' formation energies by 0.2 eV per At atom, lowered KAtF₄'s by as much, and narrowed the astatides' gaps by up to 0.9 eV.", "A partly filled 5f shell has several states in r²SCAN, and a calculation can end in one that is up to 0.1 eV per atom above the lowest, with another gap and another ranking of the magnetic orders.", "The moments on uranium are the spins alone, without the orbital moment, which opposes the spin and is usually as large or larger. The real moments on uranium, and their order, may be quite different, or they may vanish.", "The fillings of the 5f orbitals in these states weren't compared, so some of the difference between them may not be a coupling of the spins.", "The ground state's band edges weren't searched for again with spin–orbit coupling, so its gap with that may be too wide. The ground state's two gaps alone don't show whether spin–orbit coupling has inverted the bands.", "With moments on an open 5f shell, the gap in r²SCAN+rVV10 was typically one to two thirds of HSE06's in our tests, both without spin–orbit coupling, which may narrow them.", "With spin–orbit coupling a gap in r²SCAN+rVV10 is usually too narrow, unless the bands are inverted, so it needn't be nearer the real one than the gap without."], "caution": "Some of these results are doubtful; see the notes after them.", "values": {"magnetic_order": "antiferromagnetic", "kind_of_order_is_decided_in_this_method": true, "net_moment_μB_per_formula_unit": 0.0, "site_moments_μB": {"U": [2.15, -2.15], "At1": [0.05, -0.05], "At2": [0.07, -0.07], "At3": [0.04, -0.04, 0.0]}, "with_spin_orbit": {"sizes_of_spin_moments_μB": {"U": 2.08}}, "without_it_on_the_same_k_points": {"sizes_of_spin_moments_μB": {"U": 2.15}}, "list_of_orders": [{"order": "the ground state's order (spins opposed in none of the U–U pairs at 4.88 Å, half at 5.14 Å and all at 7.89 Å)", "energy_meV_per_magnetic_atom": -65}, {"order": "spins opposed in all of the U–U pairs at 4.88 Å, half at 5.14 Å and none at 7.89 Å", "energy_meV_per_magnetic_atom": -61}, {"order": "spins opposed in none of the U–U pairs at 4.88 Å, none at 5.14 Å and all at 7.89 Å", "energy_meV_per_magnetic_atom": 0.0}, {"order": "parallel spins", "energy_meV_per_magnetic_atom": 0}]}, "structure": {"cell": {"a": 12.252, "b": 9.779, "c": 7.802, "beta": 94.74}, "sites": [["U", "4i", 0.196, 0, 0.4385], ["At", "4i", 0.0608, 0, 0.7621], ["At", "4i", 0.3351, 0, 0.1416], ["At", "8j", 0.1322, 0.3079, 0.3333]], "relaxed_in": "r²SCAN+rVV10", "starting_structure": "a guess, made by putting other elements into another crystal's structure, with its cell estimated from like compounds, by learned potentials and a fit to DFT's volumes"}, "ground_state": {"method": "r²SCAN+rVV10", "program": "dft", "energy_above_hull_meV_per_atom": 0}, "notes_on_the_results": {"notes": ["By their coarse meshes of k-points, the list's energies can be several meV off.", "Spins are parallel out to 4.97 Å, and opposed in half of the U–U pairs at 5.14 Å and in all at 7.43 Å. The spins form (1 1 −1) layers 2.7 to 2.9 Å apart, two up and two down.", "This is the lowest state found from 18 collinear starts. The list's distances and energies, per U, are from rougher runs with fewer k-points, on the structure relaxed from parallel spins. With the two compared states relaxed and with the full k-points, this state lies 74 meV per U below parallel spins. The list leaves out further states, from +1.0 up.", "In its magnetic order, a distortion strains the crystal by up to 0.2% and shifts atoms by up to 0.04 Å, which is averaged out in the structure that is given."]}}